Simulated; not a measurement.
{"formula": "ScZr6Fe2", "space_group": "C2/m", "property": "magnetic ground state among collinear orders", "method": {"name": "r²SCAN", "program": "dft", "known_error": "On metals of V to Ni other than oxides and halides in our tests, it told rightly whether a magnet has a net moment or is an antiferromagnet in 82 of 96, made strong magnets' net moments 14% too large on average, and gave moments to 13 of 22 that have no magnetic order. Its competing phases and elements may have used any of our builds. Put on one zero, their energies agreed within 0.13 meV per atom in nine of ten, but about one magnetic run in fifty ended in another state."}, "notes": ["The moments are spins alone, and a site's is that within a sphere whose radius is about 0.4 of its atom's shortest bond.", "A label such as Zr1 counts that element's sites, in the structure's order.", "r²SCAN puts the magnetic metals Cr, Fe and Co too low in energy beside many of their compounds, so one that has been made can seem unstable, most of all where that element is among its competing phases.", "Plain r²SCAN's moments in the antiferromagnetic metals that we tested were about right where the measured ones are large, but 1 to 2 μB too high where those are about 2 μB or less. Plain r²SCAN also gives moments, small or large, to many metals that have no magnetic order."], "caution": "Some of these results are doubtful; see the notes after them.", "structure": {"cell": {"a": 11.005, "b": 3.326, "c": 10.608, "beta": 109.08}, "sites": [["Sc", "2a", 0, 0, 0], ["Zr", "4i", 0.0286, 0, 0.3134], ["Zr", "4i", 0.3037, 0, 0.1265], ["Zr", "4i", 0.3302, 0, 0.4268], ["Fe", "4i", 0.3272, 0, 0.7738]], "relaxed_in": "r²SCAN", "starting_structure": "a calculated one from the Alexandria database"}, "values": {"magnetic_order": "antiferromagnetic", "kind_of_order_is_decided_in_this_method": true, "net_moment_μB_per_formula_unit": 0.0, "site_moments_μB": {"Sc": [0.24, -0.24], "Zr1": [0.12, -0.12], "Zr2": [0.12, -0.12], "Zr3": [0.1, -0.1], "Fe": [1.61, -1.61]}, "list_of_orders": [{"order": "the ground state's order (spins opposed in none of the Fe–Fe pairs at 3.33 Å, none at 5.12 Å, none at 5.71 Å and all at 5.74 Å)", "energy_meV_per_magnetic_atom": -33}, {"order": "spins opposed in none of the Fe–Fe pairs at 3.33 Å, none at 5.12 Å, all at 5.71 Å and all at 5.74 Å", "energy_meV_per_magnetic_atom": -29}, {"order": "spins opposed in none of the Fe–Fe pairs at 3.33 Å, all at 5.12 Å, all at 5.71 Å and all at 5.74 Å", "energy_meV_per_magnetic_atom": -19.0}, {"order": "spins opposed in none of the Fe–Fe pairs at 3.33 Å, all at 5.12 Å, none at 5.71 Å and none at 5.74 Å", "energy_meV_per_magnetic_atom": -16.9}, {"order": "parallel spins", "energy_meV_per_magnetic_atom": 0}, {"order": "spins opposed in all of the Fe–Fe pairs at 3.33 Å, all at 5.12 Å, half at 5.71 Å and half at 5.74 Å", "energy_meV_per_magnetic_atom": 52}]}, "ground_state": {"method": "r²SCAN", "program": "dft", "energy_above_hull_meV_per_atom": 101}, "notes_on_the_results": {"notes": ["By their coarse meshes of k-points, the list's energies can be several meV off.", "Spins are parallel out to 5.06 Å, and opposed in 2/3 of the Fe–Fe pairs at 5.75 Å and in all at 5.83 Å.", "This is the lowest state found from 18 collinear starts. The list's distances and energies, per Fe, are from rougher runs with fewer k-points, on the structure relaxed from parallel spins. With the two compared states relaxed and with the full k-points, this state lies 34 meV per Fe below parallel spins. The list leaves out further states, from −16.5 up."]}}